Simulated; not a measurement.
{"formula": "NaPaTe2", "space_group": "R-3m", "property": "altermagnetism and spin splitting", "method": {"name": "r²SCAN+rVV10", "program": "dft", "known_error": "Its classing of a given order agreed with a second analysis for all 137 antiferromagnets in our tests, so it is as sure as the calculated order and structure."}, "notes": ["The values leave out spin–orbit coupling.", "The remaining notes are on the crystal's structure and ground state.", "Few compounds of Pa have been made, so a missing competing phase is likelier than usual.", "A partly filled 5f shell has several states in r²SCAN, and a calculation can end in one that is up to 0.1 eV per atom above the lowest, with another gap and another ranking of the magnetic orders. In our tests, r²SCAN's volumes for metals with moments on uranium, plutonium or americium ran from 6% too small to 15% too large.", "DFT can miss strong correlation in the 5f bands of protactinium, so the real states at the Fermi level may be quite different.", "r²SCAN+rVV10 can give a metal moments that are too large, or that the real one lacks, and can choose the wrong order."], "caution": "The crystal's structure or ground state is in some doubt; see the notes after the results.", "structure": {"cell": {"a": 4.328, "c": 23.161}, "sites": [["Na", "3a", 0, 0, 0], ["Pa", "3b", 0, 0, 0.5], ["Te", "6c", 0, 0, 0.2484]], "relaxed_in": "r²SCAN+rVV10", "starting_structure": "a calculated one from the Alexandria database"}, "values": {"is_altermagnet": false, "largest_spin_moment_within_a_sphere_μB": 1.47}, "ground_state": {"method": "r²SCAN+rVV10", "program": "dft", "energy_above_hull_meV_per_atom": 17, "magnetic_order": "antiferromagnetic"}, "notes_on_the_results": {"notes": ["In the calculated order, spins are parallel out to 7.50 Å, and opposed in all of the Pa–Pa pairs at 8.11 Å and in none at 8.66 Å. The real crystal's pattern can be another.", "It isn't an altermagnet, since a translation takes one spin's atoms to the other's, which makes the two spins' bands the same at every k-point. None of the orders that were searched is one.", "The remaining notes are on the crystal's structure and ground state.", "The moments on protactinium are the spins alone, without the orbital moment, which opposes the spin and is usually as large or larger. The real moments on protactinium, and their order, may be quite different, and in many such metals they vanish.", "A distortion to a lower symmetry strains the crystal by up to 2.2%, which is averaged out in the structure that is given.", "Spin–orbit coupling takes the ground state's density of states at the Fermi level from 0.39 to 0.48 per eV per atom."]}}